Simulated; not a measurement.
{"formula": "Sr2Rh4Sn3", "space_group": "Cmce", "property": "orbital make-up of the electronic states", "method": {"name": "r²SCAN, with Löwdin's projections of the states", "program": "our DFT code", "known_error": "In our tests on 61 crystals, our DFT code and VASP agreed within 0.05 eV on a centre and 1 point on a share nine times in ten, but another choice of orbitals often changes a share by 10 to 60% of itself, and typically moves a centre by 0.1 eV, or by 0.3 for an early metal's d and 0.7 for a metal's p."}, "notes": ["Our DFT code projects the states on free atoms' orbitals, made orthogonal by Löwdin's method, and our own script averages over energy, so counts and shares are approximate.", "A shell's centre is the mean energy of the middle 80% of its filled states, over all its element's atoms, and its marks are the means around their 10% and 90% points. Its count includes its share of the bonds, so a formally empty shell has one too.", "Energies are from the Fermi level, and states are counted down to −12 eV, or −17 for Sn 5s and Sn 5p. A shell may have gaps between its marks, so its centre is a mean and needn't be a level. Weight in a distant band can pull a mark far out, and the centre too.", "Densities of states are of both spins, and are converged to about 5%, except beside narrow peaks and in dips. Those at the Fermi level are averaged over about 0.1 eV, so beside a steep edge they take in its tail.", "The rest of the states lies in shells that aren't named, such as most elements' outer s, or in no orbital, as between the atoms. Most metals' empty p shells aren't projected on, so their neighbours' counts and shares take in part of that weight.", "The empty d shell of Sr is projected on for the shares, and not for the counts.", "The d shell of Sr is wide enough to take in part of the neighbours' states, so its weight at the Fermi level can be too high.", "These states are calculated without spin–orbit coupling, which would split Sn 5p."], "structure": {"cell": {"a": 6.14, "b": 16.15, "c": 7.514}, "sites": [["Sr", "8f", 0, 0.1017, 0.4176], ["Rh", "8e", 0.25, 0.4302, 0.25], ["Rh", "8f", 0, 0.1758, 0.0185], ["Sn", "4a", 0, 0, 0], ["Sn", "8e", 0.25, 0.2677, 0.25]], "relaxed_in": "r²SCAN", "starting_structure": "a calculated one from the Alexandria database"}, "values": {"filled_shells": {"Rh 4d": {"electrons_per_atom": 8.6, "centre_eV": -2.07, "lower_mark_eV": -3.7, "upper_mark_eV": -0.9}, "Sn 5s": {"electrons_per_atom": 1.4, "centre_eV": -7.88, "lower_mark_eV": -9.4, "upper_mark_eV": -3.9}, "Sn 5p": {"electrons_per_atom": 2.8, "centre_eV": -3.12, "lower_mark_eV": -5.3, "upper_mark_eV": -0.7}}, "states_at_the_fermi_level_per_eV_per_atom": 0.41, "mean_states_per_eV_per_atom_in_ranges_from_the_fermi_level": {"−1.5 to 0 eV": 0.96, "−0.3 to 0 eV": 0.46, "0 to 0.3 eV": 0.38, "0 to 1.5 eV": 0.44}, "shares_at_the_fermi_level_percent": {"Rh 4d": 47, "Sn 5p": 26, "Sr 4d": 13, "Sn 5s": 4, "the rest": 9}, "states_at_the_fermi_level_per_eV_per_atom_of_its_element": {"Sr 4d": 0.24, "Rh 4d": 0.44, "Sn 5s": 0.054, "Sn 5p": 0.32}}, "ground_state": {"method": "r²SCAN", "program": "our DFT code", "energy_above_hull_meV_per_atom": 38, "magnetic_order": "none"}, "notes_on_the_results": {"notes": ["Within 1.5 eV of the Fermi level the density of states, per eV and atom and averaged over about 0.1 eV, is highest (2.45) at the lower end of that range. Within 1.5 eV of the Fermi level it is lowest (0.36) at +0.10 eV."]}, "run_times": {"this_property": ["Our DFT code, r²SCAN single point with density of states, 2 runs (18 atoms, 180 k-points, 1,296-point k-mesh for the density of states): 60 to 77 s each on 16 vCPUs (AMD EPYC).", "Of these, the runs added for the analysis of the shells (methods run: r²SCAN) used 21 vCPU-minutes.", "Of these, the runs added for the analysis of the Fermi level (methods run: r²SCAN) used 16 vCPU-minutes.", "A calculation may also rest on runs that weren't added for it."]}}